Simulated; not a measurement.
{"formula": "Ba2BiInSe5", "space_group": "Cmc2_1", "property": "an insulator's quasiparticle gap, as photoemission measures it", "method": {"name": "G₀W₀, starting from the crystal as relaxed in r²SCAN+rVV10", "program": "dft", "settings": {"start": "PBE"}, "as_run": ["G₀W₀ from PBE, by the DFT code, on the structure that r²SCAN+rVV10 relaxed in the DFT code, with the screening's full dependence on frequency and without spin–orbit coupling or phonons."], "by_quantity": ["band gap, least direct gap: G₀W₀ from PBE"], "in_general": "One step of many-body perturbation theory corrects a starting functional's band edges for screened exchange and correlation. Excitons, phonons and spin–orbit coupling, which usually lower absorption edges, are left out. Started from r²SCAN it averaged 0.1 eV above 24 simple solids' measured gaps, and started from HSE06 0.3, scattering by 0.2. From r²SCAN, shallow filled d levels left gaps too narrow, by 1.4 eV in CuCl and 0.5 in ZnO, probably partly because our basis is incomplete. The DFT code calculates the quasiparticle levels. Our own scripts extrapolate them in plane waves and k-points, interpolate the corrections onto the crystal's denser bands, and for heavy atoms may estimate spin–orbit coupling from its effect in r²SCAN.", "caveats": ["One step of GW depends on its start. From PBE it usually leaves gaps too narrow, most with shallow filled d levels, or where it more than doubles PBE's gap."]}, "notes": ["G₀W₀ from PBE, by the DFT code, on the structure that r²SCAN+rVV10 relaxed in the DFT code, with the screening's full dependence on frequency and without spin–orbit coupling or phonons."], "caution": "Some of these results are doubtful; see the notes after them.", "structure": {"cell": {"a": 4.325, "b": 19.093, "c": 13.23}, "sites": [["Ba", "4a", 0, 0.1134, 0], ["Ba", "4a", 0, 0.129, 0.3735], ["Bi", "4a", 0, 0.2163, 0.6632], ["In", "4a", 0, 0.442, 0.2438], ["Se", "4a", 0, 0.045, 0.6322], ["Se", "4a", 0, 0.2847, 0.0177], ["Se", "4a", 0, 0.3125, 0.32], ["Se", "4a", 0, 0.3585, 0.6843], ["Se", "4a", 0, 0.4957, 0.914]], "relaxed_in": "r²SCAN+rVV10", "starting_structure": "a measured one from the Crystallography Open Database"}, "values": {"band_gap_by_G₀W₀_from_PBE_in_eV": 1.89, "least_direct_gap_by_G₀W₀_from_PBE_in_eV": 2.17, "excess_of_the_least_direct_gap_over_the_band_gap_by_G₀W₀_from_PBE_in_eV": 0.28}, "notes_on_the_results": {"notes": ["Band gap by G₀W₀: 1.89 eV, indirect, from a point near k = (0.26, 1, 0) to Γ. The least direct gap is 2.17 eV, at Γ. Here k is in the reciprocal axes of the conventional cell.", "In PBE, G₀W₀'s two edge states lie 1.09 eV apart. With bare exact exchange in place of PBE's exchange and correlation they would lie 6.4 eV apart, so screening takes back 4.5 eV. The quasiparticles' weights Z are 0.75 at the top and 0.78 at the bottom.", "Convergence: 10 k-points, with the screening and the empty bands cut off at 100 eV, give an unconverged 1.77 eV. Extrapolating the mesh, from 5 and 10 points, changes that by +0.05 eV. Extrapolating the basis, by runs with harder PAW files and cutoffs of up to 260 eV on a coarser mesh, and by a remainder that is fitted to higher cutoffs in small cells, changes it by +0.07 eV. An edge lies between the mesh's points, where the correction is interpolated. The numerical error is about ±0.07 eV, mostly from the basis.", "Spin–orbit coupling narrows r²SCAN's gap by 0.10 eV."], "on_the_method": {"caveats": ["An edge lies between the mesh's points, where the correction is interpolated. The numerical error is about ±0.07 eV, mostly from the basis."], "uncertainty_of_the_calculation": {"band gap": "0.07 eV"}}}, "run_times": {"this_calculation": ["G₀W₀@PBE quasiparticle energies with their ground state, 3 runs (18 atoms): from 20 min (3 k-points, 1,368 bands, 100 eV screening cutoff) to 45 min (3 k-points, 1,479 bands, 105 eV screening cutoff) on 4 vCPUs (Intel Xeon), summing to 1.7 h.", "G₀W₀@PBE quasiparticle energies with their ground state, 2 runs (18 atoms): 13 min (10 k-points, 1,368 bands, 100 eV screening cutoff) and 14 min (3 k-points, 2,773 bands, 165 eV screening cutoff) on 16 vCPUs (AMD EPYC).", "G₀W₀@PBE quasiparticle energies with their ground state (18 atoms, 3 k-points, 5,344 bands, 260 eV screening cutoff): 50 min on 60 vCPUs (Intel Xeon).", "r²SCAN+rVV10 single point with band energies (18 atoms, 20 k-points, bands at 3 k-points): 37 s on 4 vCPUs (Intel Xeon).", "r²SCAN single point, 2 runs (18 atoms): 53 s (20 k-points) and 2.5 min (80 k-points) on 4 vCPUs (Intel Xeon).", "r²SCAN single point with band energies (18 atoms, 20 k-points, bands at 48 k-points): 37 s on 16 vCPUs (AMD EPYC).", "r²SCAN single point with band energies, 3 runs (18 atoms, 20 k-points): from 54 s (bands at 1 k-point) to 79 s (bands at 10 k-points) on 4 vCPUs (Intel Xeon), summing to 3.4 min.", "r²SCAN+SOC single point with band energies (18 atoms, 20 k-points, with a search for the band edges over many further k-points): 2.0 min on 16 vCPUs (Intel Xeon).", "Together these used 66 vCPU-hours."]}}